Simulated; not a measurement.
{"formula": "Hf3TiSb2", "space_group": "Immm", "property": "magnetic ground state among collinear orders", "method": {"name": "r²SCAN", "program": "dft", "known_error": "On metals with no moment on V to Ni or in an f shell in our tests, it told rightly whether a magnet has a net moment or is an antiferromagnet in 4 of 7, gave moments to 7 of 18 that have no magnetic order, and made weak magnets' moments several times too large. Its competing phases and elements may have used any of our builds. Put on one zero, their energies agreed within 0.13 meV per atom in nine of ten, but about one magnetic run in fifty ended in another state."}, "notes": ["The moments are spins alone, and a site's is that within a sphere whose radius is about 0.4 of its atom's shortest bond.", "A label such as Hf2 counts that element's sites, in the structure's order.", "The values with spin–orbit coupling rest on a further run, with no atom moved and the spins started along c. All the others leave it out."], "caution": "Some of these results are doubtful; see the notes after them.", "values": {"magnetic_order": "antiferromagnetic", "kind_of_order_is_decided_in_this_method": true, "net_moment_μB_per_formula_unit": 0.0, "site_moments_μB": {"Hf2": [0.03, -0.03], "Ti": [0.76, -0.76]}, "with_spin_orbit": {"sizes_of_spin_moments_μB": {"Ti": 0.76}}, "without_it_on_the_same_k_points": {"sizes_of_spin_moments_μB": {"Ti": 0.76}}, "list_of_orders": [{"order": "the ground state's order (spins opposed in all of the Ti–Ti pairs at 3.90 Å and none at 4.18 Å)", "energy_meV_per_magnetic_atom": -27}, {"order": "spins opposed in none of the Ti–Ti pairs at 3.90 Å and all at 4.18 Å (0.5 μB on Ti)", "energy_meV_per_magnetic_atom": -4.4}, {"order": "no moments", "energy_meV_per_magnetic_atom": 0}]}, "structure": {"cell": {"a": 3.912, "b": 4.217, "c": 15.302}, "sites": [["Hf", "2a", 0, 0, 0], ["Hf", "4j", 0.5, 0, 0.1735], ["Ti", "2c", 0.5, 0.5, 0], ["Sb", "4j", 0.5, 0, 0.3628]], "relaxed_in": "r²SCAN", "starting_structure": "a calculated one from the Alexandria database"}, "ground_state": {"method": "r²SCAN", "program": "dft", "energy_above_hull_meV_per_atom": 4}, "notes_on_the_results": {"notes": ["By their coarse meshes of k-points, the list's energies can be several meV off.", "Spins are opposed in all of the Ti–Ti pairs at 3.91 Å and in none at 4.22 Å. The spins form alternating (101) layers, 3.8 Å apart. Only some starts reach its moments, and DFT often gives such a metal moments that the real one lacks, so this one's may not be real.", "This is the lowest state found from eight collinear starts. The list's distances and energies, per Ti, are from rougher runs with fewer k-points, on the structure relaxed from parallel spins. With the two compared states relaxed and with the full k-points, this state lies 39 meV per Ti below the state without moments."]}}